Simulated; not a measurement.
{"series": "Core levels of the products of the adsorption of ZrCp(NMe2)3 on the metals, nitrides and oxides that meet in selective deposition", "what_changes": "the surface", "about": "These values are gathered from the members' own records, and the series may have further members that aren't given here. A pair of members is compared in the methods that have both. The methods disagree on it if two put it in opposite orders, each by more than any stated margin, and it's otherwise too close to tell if one is within that margin. Signs are counted likewise. A percentage is null where the mean size is within the margin. Agreement between methods doesn't show that they're right.", "quantities": [{"quantity": "shift from free ZrCp(NMe2)3's Zr bonded to 3 N and 5 C, in eV", "methods_and_checks": ["Plane-wave PAW DFT in VASP 6.6.1, as the difference of total energies with and without a core hole, corrected on a surface for the hole's periodic images. Each functional takes the same structure, which r²SCAN+rVV10 in our DFT code relaxed, mostly from a learned potential's proposal. Each element's binding energies are tied to one measured line, so the functionals' agreement on their size shows little, and it's their changes between members that test them. The runs have a frozen core, and on our test molecules r²SCAN's 2p shifts of Al, Si, P and S were on average 6 to 7% larger than all-electron PySCF's, by up to 0.6 eV, and some metals' were off by as large a share or more. A small shift whose initial- and final-state parts nearly cancel can be off by a larger one. A member with unlike atoms of an element gives the sort that its note names. Unless the quantity names an element, that atom can be of another element from one member to the next, as the one that binds comes first. Outside metals each face has its own zero, its vacuum level, so a change of binding energy between faces includes that of their potentials, and spectra wouldn't show it as it stands. Members can differ in their site and coverage, and their own records have the known errors."], "members": [{"member": "Mo(110), with half a layer of O in threefold hollows (2×1)", "note": "3d5/2 of Zr in C9H17N2Zr, bonded to 2 N and 5 C, and to 2 O of the surface; counted from free ZrCp(NMe2)3's Zr bonded to 3 N and 5 C; its sort is unchecked against measurements", "r²SCAN": 0.56, "RPBE": 0.4, "PBEsol": 0.61}, {"member": "amorphous SiO₂ with 4.1 OH per nm²", "note": "3d5/2 of Zr in C11H24N3Zr, bonded to 3 N and 5 C, and to O of the surface; counted from free ZrCp(NMe2)3's Zr bonded to 3 N and 5 C; its sort is unchecked against measurements", "r²SCAN": 0.49, "HSE06": 0.5, "PBEsol": 0.44}, {"member": "α-cristobalite SiO₂(101) with 4.9 single silanols per nm²", "note": "3d5/2 of Zr in C11H24N3Zr, bonded to 3 N and 5 C, and to O of the surface; counted from free ZrCp(NMe2)3's Zr bonded to 3 N and 5 C; its sort is unchecked against measurements", "r²SCAN": 1.0, "HSE06": 1.01, "PBEsol": 0.95}], "agreement": {"margin": 0.1, "all methods": {"on_each_member's_sign": {"agree": 3, "disagree": 0}, "on_each_pair's_order": {"agree": 2, "disagree": 0, "too_close_to_tell": 1}}, "PBEsol against r²SCAN": {"on_each_member's_sign": {"agree": 3, "disagree": 0}, "on_each_pair's_order": {"agree": 2, "disagree": 0, "too_close_to_tell": 1}, "mean_difference": -0.0167, "mean_absolute_difference_as_percent_of_the_mean_size": 7.3, "mean_absolute_difference_in_changes_between_members_as_percent_of_their_mean_size": 19.6}, "HSE06 against r²SCAN": {"on_each_member's_sign": {"agree": 2, "disagree": 0}, "on_each_pair's_order": {"agree": 1, "disagree": 0}, "mean_difference": 0.01, "mean_absolute_difference_as_percent_of_the_mean_size": 1.3, "mean_absolute_difference_in_changes_between_members_as_percent_of_their_mean_size": 0.0}}}, {"quantity": "shift from free ZrCp(NMe2)3's N bonded to 2 C and Zr, in eV", "methods_and_checks": ["Plane-wave PAW DFT in VASP 6.6.1, as the difference of total energies with and without a core hole, corrected on a surface for the hole's periodic images. Each functional takes the same structure, which r²SCAN+rVV10 in our DFT code relaxed, mostly from a learned potential's proposal. Each element's binding energies are tied to one measured line, so the functionals' agreement on their size shows little, and it's their changes between members that test them. The runs have a frozen core, and on our test molecules r²SCAN's 2p shifts of Al, Si, P and S were on average 6 to 7% larger than all-electron PySCF's, by up to 0.6 eV, and some metals' were off by as large a share or more. A small shift whose initial- and final-state parts nearly cancel can be off by a larger one. A member with unlike atoms of an element gives the sort that its note names. Unless the quantity names an element, that atom can be of another element from one member to the next, as the one that binds comes first. Outside metals each face has its own zero, its vacuum level, so a change of binding energy between faces includes that of their potentials, and spectra wouldn't show it as it stands. Members can differ in their site and coverage, and their own records have the known errors."], "members": [{"member": "Mo(110), with half a layer of O in threefold hollows (2×1)", "note": "1s of N in C2H6N, bonded to 2 C, and to 2 Mo of the surface; counted from free ZrCp(NMe2)3's N bonded to 2 C and Zr (the mean of 3 such atoms, at 402.79 eV in r²SCAN, which lie from 402.59 to 402.92); its sort is unchecked against measurements", "r²SCAN": 0.57, "RPBE": 0.49, "PBEsol": 0.66}, {"member": "amorphous SiO₂ with 4.1 OH per nm²", "note": "1s of N in C11H24N3Zr, bonded to H, 2 C and Zr; counted from free ZrCp(NMe2)3's N bonded to 2 C and Zr (the mean of 3 such atoms, at 402.79 eV in r²SCAN, which lie from 402.59 to 402.92); its sort is unchecked against measurements", "r²SCAN": 2.01, "HSE06": 2.05, "PBEsol": 1.83}, {"member": "α-cristobalite SiO₂(101) with 4.9 single silanols per nm²", "note": "1s of N in C11H24N3Zr, bonded to H, 2 C and Zr; counted from free ZrCp(NMe2)3's N bonded to 2 C and Zr (the mean of 3 such atoms, at 402.79 eV in r²SCAN, which lie from 402.59 to 402.92); its sort is unchecked against measurements", "r²SCAN": 2.57, "HSE06": 2.62, "PBEsol": 2.4}], "agreement": {"margin": 0.1, "all methods": {"on_each_member's_sign": {"agree": 3, "disagree": 0}, "on_each_pair's_order": {"agree": 3, "disagree": 0}}, "PBEsol against r²SCAN": {"on_each_member's_sign": {"agree": 3, "disagree": 0}, "on_each_pair's_order": {"agree": 3, "disagree": 0}, "mean_difference": -0.0867, "mean_absolute_difference_as_percent_of_the_mean_size": 8.5, "mean_absolute_difference_in_changes_between_members_as_percent_of_their_mean_size": 13.5}, "HSE06 against r²SCAN": {"on_each_member's_sign": {"agree": 2, "disagree": 0}, "on_each_pair's_order": {"agree": 1, "disagree": 0}, "mean_difference": 0.045, "mean_absolute_difference_as_percent_of_the_mean_size": 2.0, "mean_absolute_difference_in_changes_between_members_as_percent_of_their_mean_size": 1.8}}}, {"quantity": "shift from free ZrCp(NMe2)3's C bonded to 3 H and N, in eV", "methods_and_checks": ["Plane-wave PAW DFT in VASP 6.6.1, as the difference of total energies with and without a core hole, corrected on a surface for the hole's periodic images. Each functional takes the same structure, which r²SCAN+rVV10 in our DFT code relaxed, mostly from a learned potential's proposal. Each element's binding energies are tied to one measured line, so the functionals' agreement on their size shows little, and it's their changes between members that test them. The runs have a frozen core, and on our test molecules r²SCAN's 2p shifts of Al, Si, P and S were on average 6 to 7% larger than all-electron PySCF's, by up to 0.6 eV, and some metals' were off by as large a share or more. A small shift whose initial- and final-state parts nearly cancel can be off by a larger one. A member with unlike atoms of an element gives the sort that its note names. Unless the quantity names an element, that atom can be of another element from one member to the next, as the one that binds comes first. Outside metals each face has its own zero, its vacuum level, so a change of binding energy between faces includes that of their potentials, and spectra wouldn't show it as it stands. Members can differ in their site and coverage, and their own records have the known errors."], "members": [{"member": "Mo(110), with half a layer of O in threefold hollows (2×1)", "note": "1s of C in C2H6N, bonded to 3 H and N; counted from free ZrCp(NMe2)3's C bonded to 3 H and N; its sort is unchecked against measurements", "r²SCAN": -0.43, "RPBE": -0.55, "PBEsol": -0.42}, {"member": "amorphous SiO₂ with 4.1 OH per nm²", "note": "1s of C in C11H24N3Zr, bonded to 3 H and N; the mean of 2 at -0.41 and 4 at -0.04 in r²SCAN; counted from free ZrCp(NMe2)3's C bonded to 3 H and N; its sort is unchecked against measurements", "r²SCAN": -0.16, "HSE06": -0.14, "PBEsol": -0.23}, {"member": "α-cristobalite SiO₂(101) with 4.9 single silanols per nm²", "note": "1s of C in C11H24N3Zr, bonded to 3 H and N; counted from free ZrCp(NMe2)3's C bonded to 3 H and N; its sort is unchecked against measurements", "r²SCAN": 0.29, "HSE06": 0.32, "PBEsol": 0.21}], "agreement": {"margin": 0.1, "all methods": {"on_each_member's_sign": {"agree": 3, "disagree": 0}, "on_each_pair's_order": {"agree": 3, "disagree": 0}}, "PBEsol against r²SCAN": {"on_each_member's_sign": {"agree": 3, "disagree": 0}, "on_each_pair's_order": {"agree": 3, "disagree": 0}, "mean_difference": -0.0467, "mean_absolute_difference_as_percent_of_the_mean_size": 18.2, "mean_absolute_difference_in_changes_between_members_as_percent_of_their_mean_size": 12.5}, "HSE06 against r²SCAN": {"on_each_member's_sign": {"agree": 2, "disagree": 0}, "on_each_pair's_order": {"agree": 1, "disagree": 0}, "mean_difference": 0.025, "mean_absolute_difference_as_percent_of_the_mean_size": 11.1, "mean_absolute_difference_in_changes_between_members_as_percent_of_their_mean_size": 2.2}}}, {"quantity": "shift from free ZrCp(NMe2)3's C bonded to H, 2 C and Zr, in eV", "methods_and_checks": ["Plane-wave PAW DFT in VASP 6.6.1, as the difference of total energies with and without a core hole, corrected on a surface for the hole's periodic images. Each functional takes the same structure, which r²SCAN+rVV10 in our DFT code relaxed, mostly from a learned potential's proposal. Each element's binding energies are tied to one measured line, so the functionals' agreement on their size shows little, and it's their changes between members that test them. The runs have a frozen core, and on our test molecules r²SCAN's 2p shifts of Al, Si, P and S were on average 6 to 7% larger than all-electron PySCF's, by up to 0.6 eV, and some metals' were off by as large a share or more. A small shift whose initial- and final-state parts nearly cancel can be off by a larger one. A member with unlike atoms of an element gives the sort that its note names. Unless the quantity names an element, that atom can be of another element from one member to the next, as the one that binds comes first. Outside metals each face has its own zero, its vacuum level, so a change of binding energy between faces includes that of their potentials, and spectra wouldn't show it as it stands. Members can differ in their site and coverage, and their own records have the known errors."], "members": [{"member": "Mo(110), with half a layer of O in threefold hollows (2×1)", "note": "1s of C in C9H17N2Zr, bonded to H, 2 C and Zr; counted from free ZrCp(NMe2)3's C bonded to H, 2 C and Zr; its sort is unchecked against measurements", "r²SCAN": 0.17, "RPBE": 0.03, "PBEsol": 0.16}, {"member": "amorphous SiO₂ with 4.1 OH per nm²", "note": "1s of C in C11H24N3Zr, bonded to H, 2 C and Zr; counted from free ZrCp(NMe2)3's C bonded to H, 2 C and Zr; its sort is unchecked against measurements", "r²SCAN": -0.1, "HSE06": -0.11, "PBEsol": -0.12}, {"member": "α-cristobalite SiO₂(101) with 4.9 single silanols per nm²", "note": "1s of C in C11H24N3Zr, bonded to H, 2 C and Zr; counted from free ZrCp(NMe2)3's C bonded to H, 2 C and Zr; its sort is unchecked against measurements", "r²SCAN": 0.54, "HSE06": 0.54, "PBEsol": 0.5}], "agreement": {"margin": 0.1, "all methods": {"on_each_member's_sign": {"agree": 1, "disagree": 0, "too_close_to_tell": 2}, "on_each_pair's_order": {"agree": 3, "disagree": 0}}, "PBEsol against r²SCAN": {"on_each_member's_sign": {"agree": 2, "disagree": 0, "too_close_to_tell": 1}, "on_each_pair's_order": {"agree": 3, "disagree": 0}, "mean_difference": -0.0233, "mean_absolute_difference_as_percent_of_the_mean_size": 8.6, "mean_absolute_difference_in_changes_between_members_as_percent_of_their_mean_size": 4.7}, "HSE06 against r²SCAN": {"on_each_member's_sign": {"agree": 1, "disagree": 0, "too_close_to_tell": 1}, "on_each_pair's_order": {"agree": 1, "disagree": 0}, "mean_difference": -0.005, "mean_absolute_difference_as_percent_of_the_mean_size": 1.6, "mean_absolute_difference_in_changes_between_members_as_percent_of_their_mean_size": 1.6}}}, {"quantity": "shift from the substrate's own line, of a surface atom that the species has changed, in eV", "methods_and_checks": ["Plane-wave PAW DFT in VASP 6.6.1, as the difference of total energies with and without a core hole, corrected on a surface for the hole's periodic images. Each functional takes the same structure, which r²SCAN+rVV10 in our DFT code relaxed, mostly from a learned potential's proposal. Each element's binding energies are tied to one measured line, so the functionals' agreement on their size shows little, and it's their changes between members that test them. The runs have a frozen core, and on our test molecules r²SCAN's 2p shifts of Al, Si, P and S were on average 6 to 7% larger than all-electron PySCF's, by up to 0.6 eV, and some metals' were off by as large a share or more. A small shift whose initial- and final-state parts nearly cancel can be off by a larger one. A member with unlike atoms of an element gives the sort that its note names. Unless the quantity names an element, that atom can be of another element from one member to the next, as the one that binds comes first. Outside metals each face has its own zero, its vacuum level, so a change of binding energy between faces includes that of their potentials, and spectra wouldn't show it as it stands. Members can differ in their site and coverage, and their own records have the known errors."], "members": [{"member": "Mo(110), with half a layer of O in threefold hollows (2×1)", "note": "3d5/2 of surface Mo bonded to O and 10 Mo, and to N of the species; its sort is unchecked against measurements", "r²SCAN": 0.16, "RPBE": 0.11, "PBEsol": 0.12}, {"member": "amorphous SiO₂ with 4.1 OH per nm²", "note": "1s of surface O bonded to Si, and to Zr of the species; its sort is unchecked against measurements", "r²SCAN": -2.02, "HSE06": -2.01, "PBEsol": -1.91}, {"member": "α-cristobalite SiO₂(101) with 4.9 single silanols per nm²", "note": "1s of surface O bonded to Si, and to Zr of the species; its sort is unchecked against measurements", "r²SCAN": -1.84, "HSE06": -1.86, "PBEsol": -1.76}], "agreement": {"margin": 0.1, "all methods": {"on_each_member's_sign": {"agree": 3, "disagree": 0}, "on_each_pair's_order": {"agree": 3, "disagree": 0}}, "PBEsol against r²SCAN": {"on_each_member's_sign": {"agree": 3, "disagree": 0}, "on_each_pair's_order": {"agree": 3, "disagree": 0}, "mean_difference": 0.05, "mean_absolute_difference_as_percent_of_the_mean_size": 5.7, "mean_absolute_difference_in_changes_between_members_as_percent_of_their_mean_size": 6.9}, "HSE06 against r²SCAN": {"on_each_member's_sign": {"agree": 2, "disagree": 0}, "on_each_pair's_order": {"agree": 1, "disagree": 0}, "mean_difference": -0.005, "mean_absolute_difference_as_percent_of_the_mean_size": 0.8, "mean_absolute_difference_in_changes_between_members_as_percent_of_their_mean_size": 16.7}}}, {"quantity": "Zr 3d5/2 binding energy from the clean face's vacuum level, in eV", "methods_and_checks": ["Plane-wave PAW DFT in VASP 6.6.1, as the difference of total energies with and without a core hole, corrected on a surface for the hole's periodic images. Each functional takes the same structure, which r²SCAN+rVV10 in our DFT code relaxed, mostly from a learned potential's proposal. Each element's binding energies are tied to one measured line, so the functionals' agreement on their size shows little, and it's their changes between members that test them. The runs have a frozen core, and on our test molecules r²SCAN's 2p shifts of Al, Si, P and S were on average 6 to 7% larger than all-electron PySCF's, by up to 0.6 eV, and some metals' were off by as large a share or more. A small shift whose initial- and final-state parts nearly cancel can be off by a larger one. A member with unlike atoms of an element gives the sort that its note names. Unless the quantity names an element, that atom can be of another element from one member to the next, as the one that binds comes first. Outside metals each face has its own zero, its vacuum level, so a change of binding energy between faces includes that of their potentials, and spectra wouldn't show it as it stands. Members can differ in their site and coverage, and their own records have the known errors."], "members": [{"member": "amorphous SiO₂ with 4.1 OH per nm²", "note": "3d5/2 of Zr in C11H24N3Zr, bonded to 3 N and 5 C, and to O of the surface; its sort is unchecked against measurements", "r²SCAN": 185.95, "HSE06": 185.9, "PBEsol": 185.63}, {"member": "α-cristobalite SiO₂(101) with 4.9 single silanols per nm²", "note": "3d5/2 of Zr in C11H24N3Zr, bonded to 3 N and 5 C, and to O of the surface; its sort is unchecked against measurements", "r²SCAN": 186.46, "HSE06": 186.41, "PBEsol": 186.14}], "agreement": {"margin": 0.1, "all methods": {"on_each_member's_sign": {"agree": 2, "disagree": 0}, "on_each_pair's_order": {"agree": 1, "disagree": 0}}, "HSE06 against r²SCAN": {"on_each_member's_sign": {"agree": 2, "disagree": 0}, "on_each_pair's_order": {"agree": 1, "disagree": 0}, "mean_difference": -0.05, "mean_absolute_difference_as_percent_of_the_mean_size": 0.0, "mean_absolute_difference_in_changes_between_members_as_percent_of_their_mean_size": 0.0}, "PBEsol against r²SCAN": {"on_each_member's_sign": {"agree": 2, "disagree": 0}, "on_each_pair's_order": {"agree": 1, "disagree": 0}, "mean_difference": -0.32, "mean_absolute_difference_as_percent_of_the_mean_size": 0.2, "mean_absolute_difference_in_changes_between_members_as_percent_of_their_mean_size": 0.0}}}, {"quantity": "N 1s binding energy from the clean face's vacuum level, in eV", "methods_and_checks": ["Plane-wave PAW DFT in VASP 6.6.1, as the difference of total energies with and without a core hole, corrected on a surface for the hole's periodic images. Each functional takes the same structure, which r²SCAN+rVV10 in our DFT code relaxed, mostly from a learned potential's proposal. Each element's binding energies are tied to one measured line, so the functionals' agreement on their size shows little, and it's their changes between members that test them. The runs have a frozen core, and on our test molecules r²SCAN's 2p shifts of Al, Si, P and S were on average 6 to 7% larger than all-electron PySCF's, by up to 0.6 eV, and some metals' were off by as large a share or more. A small shift whose initial- and final-state parts nearly cancel can be off by a larger one. A member with unlike atoms of an element gives the sort that its note names. Unless the quantity names an element, that atom can be of another element from one member to the next, as the one that binds comes first. Outside metals each face has its own zero, its vacuum level, so a change of binding energy between faces includes that of their potentials, and spectra wouldn't show it as it stands. Members can differ in their site and coverage, and their own records have the known errors."], "members": [{"member": "amorphous SiO₂ with 4.1 OH per nm²", "note": "1s of N in C11H24N3Zr, bonded to H, 2 C and Zr; its sort is unchecked against measurements", "r²SCAN": 404.8, "HSE06": 404.86, "PBEsol": 404.82}, {"member": "α-cristobalite SiO₂(101) with 4.9 single silanols per nm²", "note": "1s of N in C11H24N3Zr, bonded to H, 2 C and Zr; its sort is unchecked against measurements", "r²SCAN": 405.36, "HSE06": 405.43, "PBEsol": 405.39}], "agreement": {"margin": 0.1, "all methods": {"on_each_member's_sign": {"agree": 2, "disagree": 0}, "on_each_pair's_order": {"agree": 1, "disagree": 0}}, "HSE06 against r²SCAN": {"on_each_member's_sign": {"agree": 2, "disagree": 0}, "on_each_pair's_order": {"agree": 1, "disagree": 0}, "mean_difference": 0.065, "mean_absolute_difference_as_percent_of_the_mean_size": 0.0, "mean_absolute_difference_in_changes_between_members_as_percent_of_their_mean_size": 1.8}, "PBEsol against r²SCAN": {"on_each_member's_sign": {"agree": 2, "disagree": 0}, "on_each_pair's_order": {"agree": 1, "disagree": 0}, "mean_difference": 0.025, "mean_absolute_difference_as_percent_of_the_mean_size": 0.0, "mean_absolute_difference_in_changes_between_members_as_percent_of_their_mean_size": 1.8}}}, {"quantity": "C 1s binding energy from the clean face's vacuum level, in eV", "methods_and_checks": ["Plane-wave PAW DFT in VASP 6.6.1, as the difference of total energies with and without a core hole, corrected on a surface for the hole's periodic images. Each functional takes the same structure, which r²SCAN+rVV10 in our DFT code relaxed, mostly from a learned potential's proposal. Each element's binding energies are tied to one measured line, so the functionals' agreement on their size shows little, and it's their changes between members that test them. The runs have a frozen core, and on our test molecules r²SCAN's 2p shifts of Al, Si, P and S were on average 6 to 7% larger than all-electron PySCF's, by up to 0.6 eV, and some metals' were off by as large a share or more. A small shift whose initial- and final-state parts nearly cancel can be off by a larger one. A member with unlike atoms of an element gives the sort that its note names. Unless the quantity names an element, that atom can be of another element from one member to the next, as the one that binds comes first. Outside metals each face has its own zero, its vacuum level, so a change of binding energy between faces includes that of their potentials, and spectra wouldn't show it as it stands. Members can differ in their site and coverage, and their own records have the known errors."], "members": [{"member": "amorphous SiO₂ with 4.1 OH per nm²", "note": "1s of C in C11H24N3Zr, bonded to 3 H and N; the mean of 2 at 290.40 and 4 at 290.77 in r²SCAN; its sort is unchecked against measurements", "r²SCAN": 290.65, "HSE06": 290.66, "PBEsol": 290.57}, {"member": "α-cristobalite SiO₂(101) with 4.9 single silanols per nm²", "note": "1s of C in C11H24N3Zr, bonded to 3 H and N; its sort is unchecked against measurements", "r²SCAN": 291.1, "HSE06": 291.13, "PBEsol": 291.01}], "agreement": {"margin": 0.1, "all methods": {"on_each_member's_sign": {"agree": 2, "disagree": 0}, "on_each_pair's_order": {"agree": 1, "disagree": 0}}, "HSE06 against r²SCAN": {"on_each_member's_sign": {"agree": 2, "disagree": 0}, "on_each_pair's_order": {"agree": 1, "disagree": 0}, "mean_difference": 0.02, "mean_absolute_difference_as_percent_of_the_mean_size": 0.0, "mean_absolute_difference_in_changes_between_members_as_percent_of_their_mean_size": 4.4}, "PBEsol against r²SCAN": {"on_each_member's_sign": {"agree": 2, "disagree": 0}, "on_each_pair's_order": {"agree": 1, "disagree": 0}, "mean_difference": -0.085, "mean_absolute_difference_as_percent_of_the_mean_size": 0.0, "mean_absolute_difference_in_changes_between_members_as_percent_of_their_mean_size": 2.2}}}]}